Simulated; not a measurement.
{"formula": "Ca3Rh", "space_group": "Pnma", "property": "orbital make-up of the electronic states", "method": {"name": "r²SCAN, with Löwdin's projections of the states", "program": "our DFT code", "known_error": "In our tests on 61 crystals, our DFT code and VASP agreed within 0.05 eV on a centre and 1 point on a share nine times in ten, but another choice of orbitals often changes a share by 10 to 60% of itself, and typically moves a centre by 0.1 eV, or by 0.3 for an early metal's d and 0.7 for a metal's p."}, "notes": ["Our DFT code projects the states on free atoms' orbitals, made orthogonal by Löwdin's method, and our own script averages over energy, so counts and shares are approximate.", "A shell's centre is the mean energy of the middle 80% of its filled states, over all its element's atoms, and its marks are the means around their 10% and 90% points. Its count includes its share of the bonds, so a formally empty shell has one too.", "Energies are from the Fermi level, and states are counted down to −12 eV. A shell may have gaps between its marks, so its centre is a mean and needn't be a level. Weight in a distant band can pull a mark far out, and the centre too.", "Densities of states are of both spins, and are converged to about 5%, except beside narrow peaks and in dips. Those at the Fermi level are averaged over about 0.1 eV, so beside a steep edge they take in its tail.", "The rest of the states lies in shells that aren't named, such as most elements' outer s, or in no orbital, as between the atoms. Most metals' empty p shells aren't projected on, so their neighbours' counts and shares take in part of that weight.", "The empty d shell of Ca is projected on for the shares, and not for the counts.", "The d shell of Ca is wide enough to take in part of the neighbours' states, so its weight at the Fermi level can be too high."], "structure": {"cell": {"a": 7.673, "b": 9.492, "c": 6.494}, "sites": [["Ca", "4c", 0.0454, 0.25, 0.1435], ["Ca", "8d", 0.1668, 0.069, 0.6616], ["Rh", "4c", 0.3755, 0.25, 0.9587]], "relaxed_in": "r²SCAN", "starting_structure": "a calculated one from the Alexandria database"}, "values": {"filled_shells": {"Rh 4d": {"electrons_per_atom": 9.1, "centre_eV": -1.8, "lower_mark_eV": -2.1, "upper_mark_eV": -1.4}}, "states_at_the_fermi_level_per_eV_per_atom": 0.53, "mean_states_per_eV_per_atom_in_ranges_from_the_fermi_level": {"−1.5 to 0 eV": 0.5, "−0.3 to 0 eV": 0.44, "0 to 0.3 eV": 0.63, "0 to 1.5 eV": 0.88}, "shares_at_the_fermi_level_percent": {"Ca 3d": 51, "Rh 4d": 12, "the rest": 37}, "states_at_the_fermi_level_per_eV_per_atom_of_its_element": {"Ca 3d": 0.36, "Rh 4d": 0.26}}, "ground_state": {"method": "r²SCAN", "program": "our DFT code", "energy_above_hull_meV_per_atom": 0, "magnetic_order": "none"}, "notes_on_the_results": {"notes": ["Within 1.5 eV of the Fermi level the density of states, per eV and atom and averaged over about 0.1 eV, is highest (1.49) at the lower end of that range. Within 1.5 eV of the Fermi level it is lowest (0.40) at −0.30 eV."]}, "run_times": {"this_property": ["Our DFT code, r²SCAN single point with density of states, 2 runs (16 atoms, 120 k-points, 630-point k-mesh for the density of states): 48 s each on 16 vCPUs (AMD EPYC).", "Of these, the runs added for the analysis of the shells (methods run: r²SCAN) used 13 vCPU-minutes.", "Of these, the runs added for the analysis of the Fermi level (methods run: r²SCAN) used 13 vCPU-minutes.", "A calculation may also rest on runs that weren't added for it."]}}